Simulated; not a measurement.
{"formula": "Ni5RuPt4", "space_group": "P4/mmm", "property": "magnetocrystalline anisotropy and orbital moments", "method": {"name": "r²SCAN with spin–orbit coupling, in the projected form, by second variation, summed by tetrahedra", "program": "dft", "known_error": "On 20 ferromagnetic metals in our tests, given their measured structures and orders, it had the measured easy direction for 16 and the anisotropy constant within a factor of two for 10, but another order can reverse its sign. r²SCAN has no unique form for spins that can tilt. On 60 random magnets with small cells, in the DFT code but with smearing, older PAW data and coarser k-meshes, the spin–orbit part in its multicollinear form, which we trust less, differed from the projected form's by a median of 21%, and had the other sign for 6. In the projected form, second variation came within 10% of self-consistent runs for 56 of the 58 of those that had both."}, "notes": ["These values belong to the calculated collinear order, which may well not be the real one, and another order would have others.", "The anisotropy is for 0 K, and includes the dipolar energy. We haven't tested the orbital moments against measurements.", "An element's sites are numbered as they come in the structure.", "The remaining notes are on the crystal's structure and ground state.", "r²SCAN can give a metal moments that are too large, or that the real one lacks, and can choose the wrong order."], "caution": "Some of these results are doubtful; see the notes after them.", "values": {"anisotropy_constant_MJ_per_m3": -0.051, "anisotropy_energy_meV_per_magnetic_atom": -0.014, "easy_plane_at_right_angles_to": "c", "direction_is_clear_of_the_k_point_error": false, "spin_magnetisation_T": 0.34, "orbital_moments_μB": {"spins along c": {"Ni1": 0.047, "Ni2": 0.035, "Ni3": -0.002, "Ru": 0.009, "Pt1": 0.089, "Pt2": 0.05}, "spins along [110]": {"Ni1": 0.011, "Ni2": 0.017, "Ni3": -0.003, "Ru": 0.008, "Pt1": 0.113, "Pt2": 0.068}}}, "structure": {"cell": {"a": 2.684, "c": 17.858}, "sites": [["Ni", "1a", 0, 0, 0], ["Ni", "2g", 0, 0, 0.2022], ["Ni", "2g", 0, 0, 0.4055], ["Ru", "1d", 0.5, 0.5, 0.5], ["Pt", "2h", 0.5, 0.5, 0.1014], ["Pt", "2h", 0.5, 0.5, 0.3033]], "relaxed_in": "r²SCAN", "starting_structure": "a calculated one from the Alexandria database"}, "ground_state": {"method": "r²SCAN", "program": "dft", "energy_above_hull_meV_per_atom": 50, "magnetic_order": "ferromagnetic", "kind_of_order_is_decided_in_this_method": false}, "notes_on_the_results": {"notes": ["Spin–orbit coupling is added to the collinear state by second variation. In r²SCAN the spin moments within atomic spheres are Ni1 0.95, Ni2 0.97, Ru −0.12, Pt1 0.39, Pt2 0.22 μB. The magnetic atoms are taken to be those of Ni1 and Ni2.", "The spins come out lying in the plane at right angles to c. Along c they cost 0.0138 meV per magnetic atom more, so K = −0.051 MJ/m³, to within about 0.116 from the k-points and how they are summed. K is too near its error, so which direction is easier isn't settled.", "In meV per magnetic atom, the energy along [110] less that along c is made of +0.053 from spin–orbit coupling in second variation with smearing, −0.057 from removing the smearing and −0.009 from the dipolar fields between the atoms (without a sample's shape). Half the change in each element's spin–orbit energy is Ni +0.369, Ru −0.030, Pt −0.137. That splits what two elements cause together equally between them, and would add up to the first part if second order were exact. Here the shares add up to +0.201, which is far from it, so they are at best a rough guide to which element causes the anisotropy.", "Orbital moments are means over a site's atoms, projected on orthogonalised (Löwdin) atomic orbitals, in second variation, and positive where parallel to the atom's spin.", "The anisotropy field 2|K|/M would be 0.376 T, but no field, magnetic hardness or energy product is given as a value, since K's sign isn't settled.", "The elements' parts add up to far more than the first part, as second order isn't enough, so second variation may be far off a self-consistent result.", "The dipolar part is summed over the spin density of the run without spin–orbit coupling. It leaves out each atom's field on itself, taking an atom to be all the points that lie nearest to it. With touching spheres as the atoms, it would be −0.0090 meV per magnetic atom, in place of −0.0091.", "In its projected form, r²SCAN sees the spin density only along the direction that is being tested, so a tilt of the spins away from that direction has no exchange field.", "By the DFT code's own check, second variation's spin–orbit part may be off even in sign, through terms of higher order in the coupling or too coarse a k-mesh.", "The finest k-mesh has 10,800 points. The directions' energies are summed on it by tetrahedra, which have no smearing but converge more slowly with the k-mesh. The density, the spin and orbital moments and the elements' shares have a Gaussian smearing of 0.1 eV. The PAW data and the cutoff, of 627 eV, are the defaults of the DFT code.", "The remaining notes are on the crystal's structure and ground state.", "The magnetic order is undecided, since the lowest states are too close to rank with confidence."]}, "run_times": {"this_property": ["r²SCAN single point (10 atoms, 400 k-points, spin-polarised): 29 s on 4 vCPUs (Intel Xeon).", "NumPy and SciPy, dipolar sum over the spin density: 4 s on 4 vCPUs (Intel Xeon).", "r²SCAN single point with force-theorem magnetic anisotropy, continued from the converged state, 2 runs (10 atoms, 400 k-points, spin-polarised): 3.5 min (3,200-point k-mesh for the non-self-consistent bands) and 7.9 min (10,800-point k-mesh for the non-self-consistent bands) on 4 vCPUs (Intel Xeon).", "Together these used 48 vCPU-minutes."]}}